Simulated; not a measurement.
{"formula": "NdB3O6", "space_group": "C2/c", "property": "orbital make-up of the electronic states", "method": {"name": "r²SCAN, with Löwdin's projections of the states", "program": "our DFT code", "known_error": "In our tests on 61 crystals, our DFT code and VASP agreed within 0.05 eV on a centre and 1 point on a share nine times in ten, but another choice of orbitals often changes a share by 10 to 60% of itself, and typically moves a centre by 0.1 eV, or by 0.3 for an early metal's d and 0.7 for a metal's p."}, "notes": ["Our DFT code projects the states on free atoms' orbitals, made orthogonal by Löwdin's method, and our own script averages over energy, so counts and shares are approximate.", "A shell's centre is the mean energy of the middle 80% of its filled states, over all its element's atoms, and its marks are the means around their 10% and 90% points. Its count includes its share of the bonds, so a formally empty shell has one too.", "What a shell has below the lowest energy that is counted, as in the 2s bands of N, O and F, is left out, so its count can be short.", "Energies are from the valence-band top, and states are counted down to −12 eV. A shell may have gaps between its marks, so its centre is a mean and needn't be a level. Weight in a distant band can pull a mark far out, and the centre too.", "The shares of the highest filled and the lowest empty state are means over any states that are degenerate with them. Those within 0.3 eV can differ, since a flatter band nearby can outweigh that state.", "The rest of the states lies in shells that aren't named, such as most elements' outer s, or in no orbital, as between the atoms. Most metals' empty p shells aren't projected on, so their neighbours' counts and shares take in part of that weight.", "The d shell of Nd is wide enough to take in part of the neighbours' states, so its weight in the filled states can be too high.", "The remaining notes are on the crystal's structure and ground state.", "A real form can lie above another if it is made at high pressure or temperature. DFT can also misrank two forms, as r²SCAN puts rutile above anatase, and hcp Co above bcc.", "Nd is calculated as trivalent, with its 4f electrons held in the core, so their moment and levels are left out. Its PAW file is pslibrary's, regenerated with an added f projector that was set by agreement with VASP.", "The gap in r²SCAN is usually too narrow, but the 4f levels that are left out, above all Pr's and Tb's, can really lie inside a wide gap, and make the real one narrower still."], "caution": "The crystal's structure or ground state is in some doubt; see the notes after the results.", "structure": {"cell": {"a": 9.8, "b": 8.102, "c": 6.37, "beta": 126.56}, "sites": [["Nd", "4e", 0, 0.1984, 0.25], ["B", "4e", 0, 0.7791, 0.25], ["B", "8f", 0.2254, 0.433, 0.0839], ["O", "8f", 0.1022, 0.3123, 0.9926], ["O", "8f", 0.1056, 0.1118, 0.712], ["O", "8f", 0.2006, 0.4121, 0.5009]], "relaxed_in": "r²SCAN", "starting_structure": "a measured one from the Crystallography Open Database"}, "values": {"filled_shells": {"Nd 5d": {"electrons_per_atom": 1.1, "centre_eV": -3.08, "lower_mark_eV": -5.7, "upper_mark_eV": -1.0}, "B 2p": {"electrons_per_atom": 1.1, "centre_eV": -5.39, "lower_mark_eV": -8.3, "upper_mark_eV": -2.4}, "O 2p": {"electrons_per_atom": 4.9, "centre_eV": -3.14, "lower_mark_eV": -7.3, "upper_mark_eV": -0.8}}, "shares_within_0.3_eV_of_the_valence_band_top_percent": {"O 2p": 97, "Nd 5d": 1, "B 2p": 1, "the rest": 2}, "shares_within_0.3_eV_of_the_conduction_band_bottom_percent": {"Nd 5d": 54, "B 2p": 32, "O 2p": 7, "the rest": 7}, "shares_of_the_highest_filled_state_percent": {"O 2p": 98, "the rest": 1}, "shares_of_the_lowest_empty_state_percent": {"Nd 5d": 50, "B 2p": 34, "O 2p": 6, "the rest": 10}}, "ground_state": {"method": "r²SCAN", "program": "our DFT code", "energy_above_hull_meV_per_atom": 11, "magnetic_order_without_4f_moments": "none"}, "notes_on_the_results": {"notes": ["The remaining notes are on the crystal's structure and ground state.", "The crystal lies 11 meV per atom above another structure of this formula, one from the Materials Project in space group Pnma."]}, "run_times": {"this_property": ["Our DFT code, r²SCAN single point with density of states (20 atoms, 5×5×5 k-mesh, 1,100-point k-mesh for the density of states): 26 s on 16 vCPUs (AMD EPYC)."]}}